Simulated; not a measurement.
{"subject": "Diffusion of Zn in place of Ni, with one Ni vacancy, along the (011) twin boundary of NiSi (MnP type)", "series": ["Vacancies, alone or with a guest, diffusing along the (011) twin boundary of NiSi (MnP type), in which the moving element changes", "Diffusion of Zn in place of Ni, with one Ni vacancy, along grain boundaries of NiSi (MnP type), in which the boundary changes"], "method": "Plane-wave PAW r²SCAN, at a cutoff of 480 eV, with no spin–orbit coupling, zero-point energy, tunnelling or entropy. The periodic cell has 160 sites and one defect, 8.3 Å from its images. Its size is fixed, as are the atoms at its second boundary, 14.4 Å away. The perfect crystal's cell has 96 sites, and meshes that are about as dense. A learned potential proposed the defect's forms and the hops between them, some of several atoms at once, within about 4.5 Å of the boundary. An optimiser of ours then relaxed on r²SCAN's forces the forms that might be lowest, and the forms and saddles of the lowest routes, aiming at 0.03 eV/Å, on 6 k-points and with a Gaussian smearing of 0.25 eV. Those runs had no spin. It passed by those of the host's hops that the potential, corrected by the case's DFT results, put about 0.3 eV or more under their route's top. Hops in which atoms pass from site to site in a ring round the cell, or that take an antisite about half its width from the rest of the defect, were left out. Each relaxed hop was traced from end to end, in steps that move no atom by more than about 1 Å, so a short one may have no points but its ends and its top. No frequencies were calculated. Each energy is a single point on 31 k-points, with a search for lower electronic states, extrapolated from a smearing of 0.15 eV. There the program solves a few k-points and interpolates to the rest, and the search's trials take a coarser mesh. The other methods are such single points on r²SCAN's deciding structures, on 31 k-points, scaled to their own volume of NiSi: PBEsol (360 eV, lengths × 0.9978) and RPBE (360 eV, lengths × 1.0162). Lengths, charges and moments are r²SCAN's. A route is a chain of hops that carries Zn on without end, at least partly along the named direction, and its migration barrier is its highest point over that defect's lowest form. A guest and its vacancy or extra atom travel together, within about half the cell's width, so routes on which they part are left out. Of the host's atoms only Ni was sent from site to site, so forms and routes with antisites weren't sought, though any that turned up count. They could raise or lower the barrier. Each migration barrier counts from the lowest state in its own cell, so where the boundary binds the mover it can have a higher one than the crystal and still carry more.", "known_errors": "In random cases without a gap, a second search, twice as hard and on another potential, changed the easiest direction's value by 0.03 eV on average (2% of the mean value), and by over 0.1 eV in 4 of 32, and the other direction's by 0.02 eV on average (1% of the mean value), and by over 0.1 eV in 3 of 32. In tests, mostly of metals' grain boundaries, a new search in a cell of about twice the area changed the easiest direction's value by 0.15 eV on average (8% of the mean value), and by over 0.1 eV in 7 of 12, and the other direction's by 0.13 eV on average (6% of the mean value), and by over 0.1 eV in 3 of 11. One ordered boundary or interface at 0 K isn't a real one, which is more disordered and has many routes. ", "lab_check": "Too few measurements could be compared to pass or fail our migration barriers in conducting compounds. The mean error of r²SCAN was 1.56 eV for 3 loosely measured activation energies of guests in films of TiN (205% of their size, with all of ours too high). Such measurements disagree widely, and a film may have open gaps between its grains.", "clean_boundary": {"method": "r²SCAN", "crystal": "MnP type", "disorientation_deg": 62.13, "energy_J_m2": 0.279, "excess_volume_A": 0.04, "work_of_separation_J_m2": 3.16, "roomiest_hole_radius_A": 1.95, "roomiest_hole_radius_in_the_bulk_A": 1.93, "repeat_in_coincidence_cells": 1, "found_by": "A search of 854 trials on interatomic potentials, ranked by the learned PET-MAD, varied the grains' slide, the boundary's number of atoms and its repeat, at the crystal's composition. r²SCAN relaxed the lowest candidates, and this is the lowest of those that ended soundly, or the simplest that ties with it."}, "doubts": ["Some of these results are doubtful; see the notes after them."], "in_the_perfect_crystal": [{"defect": "Zn in place of Ni, with one Ni vacancy", "searched": {"PET-MAD": {"starts": 44, "forms": 45, "paths": 295}, "r²SCAN": {"forms": 15, "paths": 4, "further_tops_looked_at": 13}}, "forms": [{"form": "A", "Zn": {"neighbours_A": {"Si": [2.37, 2.47, 2.47, 2.5, 2.52, 2.58], "Ni": [2.58, 2.62, 2.63, 2.69]}, "next_atom_beyond_those_A": 3.24, "Voronoi_volume_A3": 12.9, "from_the_nearest_Ni_site_A": 0.06, "Bader_charge_e": 0.17}, "emptiest_Ni_site_before_it_was_emptied": {"neighbours_A": {"Si": [2.26, 2.31, 2.31, 2.36, 2.39, 2.39], "Ni": [2.64, 2.64, 2.69, 2.69]}, "next_atom_beyond_those_A": 3.34, "Voronoi_volume_A3": 11.5}, "nearest_atom_to_that_site_now_A": 2.05, "Zn_to_that_A": 3.86, "over_the_lowest_form_eV": {"r²SCAN": 0.0}}, {"form": "B", "Zn": {"neighbours_A": {"Si": [2.38, 2.46, 2.47, 2.52, 2.57, 2.59], "Ni": [2.59, 2.61, 2.62, 2.74]}, "next_atom_beyond_those_A": 3.16, "Voronoi_volume_A3": 13.1, "from_the_nearest_Ni_site_A": 0.11, "Bader_charge_e": 0.16}, "emptiest_Ni_site_before_it_was_emptied": {"neighbours_A": {"Si": [2.26, 2.31, 2.31, 2.36, 2.39, 2.39], "Ni": [2.64, 2.64, 2.69, 2.69]}, "next_atom_beyond_those_A": 3.34, "Voronoi_volume_A3": 11.5}, "nearest_atom_to_that_site_now_A": 1.86, "Zn_to_that_A": 4.14, "over_the_lowest_form_eV": {"r²SCAN": 0.03}}, {"form": "C", "Zn": {"neighbours_A": {"Si": [2.38, 2.47, 2.48, 2.49, 2.53, 2.56], "Ni": [2.56, 2.61, 2.63, 2.69]}, "next_atom_beyond_those_A": 3.3, "Voronoi_volume_A3": 12.8, "from_the_nearest_Ni_site_A": 0.1, "Bader_charge_e": 0.14}, "emptiest_Ni_site_before_it_was_emptied": {"neighbours_A": {"Si": [2.26, 2.31, 2.31, 2.36, 2.39, 2.39], "Ni": [2.64, 2.64, 2.69, 2.69]}, "next_atom_beyond_those_A": 3.34, "Voronoi_volume_A3": 11.5}, "nearest_atom_to_that_site_now_A": 2.07, "Zn_to_that_A": 4.22, "over_the_lowest_form_eV": {"r²SCAN": 0.09}}, {"form": "D", "Zn": {"neighbours_A": {"Si": [2.39, 2.45, 2.46, 2.47, 2.48, 2.53], "Ni": [2.58, 2.59, 2.63]}, "next_atom_beyond_those_A": 3.31, "Voronoi_volume_A3": 13.3, "from_the_nearest_Ni_site_A": 0.07, "Bader_charge_e": 0.1}, "emptiest_Ni_site_before_it_was_emptied": {"neighbours_A": {"Si": [2.26, 2.31, 2.31, 2.36, 2.39, 2.39], "Ni": [2.64, 2.64, 2.69, 2.69]}, "next_atom_beyond_those_A": 3.34, "Voronoi_volume_A3": 11.5}, "nearest_atom_to_that_site_now_A": 2.2, "Zn_to_that_A": 2.64, "over_the_lowest_form_eV": {"r²SCAN": 0.14}}, {"form": "E", "Zn": {"neighbours_A": {"Si": [2.39, 2.44, 2.45, 2.47, 2.53, 2.54], "Ni": [2.6, 2.61, 2.61, 2.7]}, "next_atom_beyond_those_A": 3.46, "Voronoi_volume_A3": 12.7, "from_the_nearest_Ni_site_A": 0.08, "Bader_charge_e": 0.09}, "emptiest_Ni_site_before_it_was_emptied": {"neighbours_A": {"Si": [2.26, 2.31, 2.31, 2.36, 2.39, 2.39], "Ni": [2.64, 2.64, 2.69, 2.69]}, "next_atom_beyond_those_A": 3.34, "Voronoi_volume_A3": 11.5}, "nearest_atom_to_that_site_now_A": 2.07, "Zn_to_that_A": 3.27, "over_the_lowest_form_eV": {"r²SCAN": 0.22}}, {"form": "F", "Zn": {"neighbours_A": {"Ni": [2.33, 2.38, 2.51, 2.54], "Si": [2.44, 2.57]}, "next_atom_beyond_those_A": 2.85, "Voronoi_volume_A3": 14.6, "from_the_nearest_Ni_site_A": 2.12, "Bader_charge_e": 0.36}, "antisites": ["Si on Ni, 3.3 Å from the empty site", "Zn on Si, 2.4 Å from the empty site"], "element_of_the_empty_site": "Ni", "emptiest_Ni_site_before_it_was_emptied": {"neighbours_A": {"Si": [2.26, 2.31, 2.31, 2.36, 2.39, 2.39], "Ni": [2.64, 2.64, 2.69, 2.69]}, "next_atom_beyond_those_A": 3.34, "Voronoi_volume_A3": 11.5}, "nearest_atom_to_that_site_now_A": 0.12, "Zn_to_that_A": 2.5, "host_atoms_well_off_their_sites": 1, "over_the_lowest_form_eV": {"r²SCAN": 0.7}}], "main_hops": [{"hop": 1, "between_forms": ["F", "E"], "atoms_that_move_A": [["Si", 2.31], ["Zn", 2.07]], "Zn_at_the_top": {"neighbours_A": {"Ni": [2.44, 2.47, 2.73], "Si": [2.46, 2.47, 2.49, 2.55, 2.65, 2.8]}, "next_atom_beyond_those_A": 3.08, "Voronoi_volume_A3": 14.0, "Bader_charge_e": 0.28}, "top_over_its_two_ends_eV": {"r²SCAN": [0.4, 0.88]}, "top_over_the_lowest_form_eV": {"r²SCAN": 1.11}}, {"hop": 2, "between_forms": ["F", "F"], "atoms_that_move_A": [["Si", 2.04], ["Si", 2.04]], "Si_at_the_top": {"neighbours_A": {"Ni": [2.3], "Si": [2.39, 2.4, 2.43, 2.46], "Zn": [2.53]}, "next_atom_beyond_those_A": 2.84, "Voronoi_volume_A3": 14.1, "Bader_charge_e": 0.01}, "top_over_its_two_ends_eV": {"r²SCAN": [1.38, 1.38]}, "top_over_the_lowest_form_eV": {"r²SCAN": 2.08}}, {"hop": 3, "between_forms": ["E", "D"], "atoms_that_move_A": [["Ni", 2.75]], "Ni_at_the_top": {"neighbours_A": {"Si": [2.14, 2.23, 2.27, 2.64, 2.75], "Ni": [2.53, 2.76], "Zn": [2.77]}, "next_atom_beyond_those_A": 3.09, "Voronoi_volume_A3": 13.8, "Bader_charge_e": -0.41}, "top_over_its_two_ends_eV": {"r²SCAN": [1.89, 1.98]}, "top_over_the_lowest_form_eV": {"r²SCAN": 2.12}}], "lowest_route_in_any_direction": {"hops_in_a_repeat": 12, "repeat_A": 3.34, "highest_hop": 3, "migration_barrier_eV": {"r²SCAN": 2.12, "PBEsol": 2.11, "RPBE": 1.85}}}], "at_the_boundary": [{"defect": "Zn in place of Ni, with one Ni vacancy", "searched": {"PET-MAD": {"starts": 83, "forms": 188, "paths": 498}, "r²SCAN": {"forms": 27, "paths": 19, "further_tops_looked_at": 42}}, "forms": [{"form": "A", "Zn": {"height_A": 0.08, "neighbours_A": {"Si": [2.44, 2.45, 2.45, 2.47, 2.74, 2.76], "Ni": [2.54, 2.6, 2.61, 2.81, 2.97]}, "next_atom_beyond_those_A": 3.4, "Voronoi_volume_A3": 13.4, "from_the_nearest_Ni_site_A": 0.1, "Bader_charge_e": 0.23}, "emptiest_Ni_site_before_it_was_emptied": {"height_A": 2.69, "neighbours_A": {"Si": [2.22, 2.3, 2.33, 2.36, 2.38, 2.38], "Ni": [2.62, 2.66, 2.73]}, "next_atom_beyond_those_A": 2.91, "Voronoi_volume_A3": 11.6}, "nearest_atom_to_that_site_now_A": 2.01, "Zn_to_that_A": 4.29, "over_the_lowest_form_eV": {"r²SCAN": 0.0}}, {"form": "B", "Zn": {"height_A": 0.0, "neighbours_A": {"Si": [2.44, 2.44, 2.49, 2.5, 2.67, 2.67], "Ni": [2.58, 2.59, 2.59, 2.9, 2.9]}, "next_atom_beyond_those_A": 3.39, "Voronoi_volume_A3": 13.4, "from_the_nearest_Ni_site_A": 0.0, "Bader_charge_e": 0.27}, "emptiest_Ni_site_before_it_was_emptied": {"height_A": 0.0, "neighbours_A": {"Si": [2.24, 2.24, 2.31, 2.31, 2.36, 2.36], "Ni": [2.6, 2.64, 2.64]}, "next_atom_beyond_those_A": 3.07, "Voronoi_volume_A3": 11.2}, "nearest_atom_to_that_site_now_A": 2.06, "Zn_to_that_A": 3.89, "over_the_lowest_form_eV": {"r²SCAN": 0.05}}, {"form": "C", "Zn": {"height_A": 0.07, "neighbours_A": {"Si": [2.45, 2.45, 2.46, 2.49, 2.66, 2.71], "Ni": [2.54, 2.6, 2.6, 2.8, 2.95]}, "next_atom_beyond_those_A": 3.4, "Voronoi_volume_A3": 13.3, "from_the_nearest_Ni_site_A": 0.09, "Bader_charge_e": 0.22}, "emptiest_Ni_site_before_it_was_emptied": {"height_A": 2.69, "neighbours_A": {"Si": [2.22, 2.3, 2.33, 2.36, 2.38, 2.38], "Ni": [2.62, 2.66, 2.73]}, "next_atom_beyond_those_A": 2.91, "Voronoi_volume_A3": 11.6}, "nearest_atom_to_that_site_now_A": 2.01, "Zn_to_that_A": 4.23, "over_the_lowest_form_eV": {"r²SCAN": 0.09}}, {"form": "D", "Zn": {"height_A": 0.06, "neighbours_A": {"Si": [2.44, 2.44, 2.54, 2.59, 2.63, 2.7], "Ni": [2.58, 2.6, 2.61, 2.85, 2.97]}, "next_atom_beyond_those_A": 3.37, "Voronoi_volume_A3": 13.7, "from_the_nearest_Ni_site_A": 0.06, "Bader_charge_e": 0.23}, "emptiest_Ni_site_before_it_was_emptied": {"height_A": 0.0, "neighbours_A": {"Si": [2.32, 2.32, 2.34, 2.34, 2.52, 2.52], "Ni": [2.6, 2.64, 2.64, 2.91, 2.91]}, "next_atom_beyond_those_A": 3.45, "Voronoi_volume_A3": 12.0}, "nearest_atom_to_that_site_now_A": 2.06, "Zn_to_that_A": 4.12, "over_the_lowest_form_eV": {"r²SCAN": 0.15}}, {"form": "E", "Zn": {"height_A": 0.95, "neighbours_A": {"Ni": [2.37, 2.38, 2.7, 2.7], "Si": [2.53, 2.73, 2.77, 2.78, 2.79]}, "next_atom_beyond_those_A": 3.1, "Voronoi_volume_A3": 15.1, "from_the_nearest_Ni_site_A": 1.82, "Bader_charge_e": 0.37}, "antisites": ["Si on Ni, 4.1 Å from the empty site", "Zn on Si, 2.3 Å from the empty site"], "element_of_the_empty_site": "Ni", "emptiest_Ni_site_before_it_was_emptied": {"height_A": 0.0, "neighbours_A": {"Si": [2.32, 2.32, 2.34, 2.34, 2.52, 2.52], "Ni": [2.6, 2.64, 2.64, 2.91, 2.91]}, "next_atom_beyond_those_A": 3.45, "Voronoi_volume_A3": 12.0}, "nearest_atom_to_that_site_now_A": 0.19, "Zn_to_that_A": 2.81, "host_atoms_well_off_their_sites": 1, "over_the_lowest_form_eV": {"r²SCAN": 0.77}}], "main_hops": [{"hop": 1, "between_forms": ["one that isn't listed", "one that isn't listed"], "atoms_that_move_A": [["Ni", 2.19]], "Ni_at_the_top": {"height_A": 1.09, "neighbours_A": {"Si": [2.14, 2.18, 2.21, 2.62], "Zn": [2.37], "Ni": [2.55]}, "next_atom_beyond_those_A": 2.73, "Voronoi_volume_A3": 12.5, "Bader_charge_e": -0.68}, "top_over_the_lowest_form_eV": {"r²SCAN": 2.18}}, {"hop": 2, "between_forms": ["D", "E"], "atoms_that_move_A": [["Zn", 2.82], ["Si", 2.45]], "Zn_at_the_top": {"height_A": 1.37, "neighbours_A": {"Si": [2.25], "Ni": [2.3, 2.31, 2.44]}, "next_atom_beyond_those_A": 2.69, "Voronoi_volume_A3": 15.2}, "top": "A saddle that converged only to 0.17 eV/Å.", "top_over_its_two_ends_eV": {"r²SCAN": [2.07, 1.45]}, "top_over_the_lowest_form_eV": {"r²SCAN": 2.22}}], "lowest_route_along_[100]": {"highest_hop": 2, "migration_barrier_eV": {"r²SCAN": 2.22, "PBEsol": 2.55, "RPBE": 2.14}}, "lowest_route_along_[01-1]": {"highest_hop": 2, "migration_barrier_eV": {"r²SCAN": 2.22, "PBEsol": 2.55, "RPBE": 2.14}}}], "result": {"in the perfect crystal": {"migration_barrier_eV": {"r²SCAN": 2.12, "PBEsol": 2.11, "RPBE": 1.85}}, "along [100]": {"migration_barrier_eV": {"r²SCAN": 2.22, "PBEsol": 2.55, "RPBE": 2.14}}, "along [01-1]": {"migration_barrier_eV": {"r²SCAN": 2.22, "PBEsol": 2.55, "RPBE": 2.14}}, "segregation_energy_eV_negative_if_bound": {"r²SCAN": -0.73, "PBEsol": -0.69, "RPBE": -0.63}, "easiest_top_over_the_lowest_state_in_the_perfect_crystal_eV": {"r²SCAN": 1.49, "PBEsol": 1.86, "RPBE": 1.52}, "easiest_direction_less_the_perfect_crystal_eV": {"r²SCAN": 0.1, "PBEsol": 0.44, "RPBE": 0.3}, "agreement": "The methods agree on the sign. In r²SCAN, PBEsol and RPBE the migration barrier is higher along the boundary. They span 0.34 eV, or 77% of the largest.", "with_the_segregation_energy_counted": {"about": "That difference plus the segregation energy is the change in the activation energy of the flux that this defect carries, while it's dilute and in equilibrium with the perfect crystal. A strongly bound one soon fills its sites, and then gains less. Another defect may carry more.", "easiest_direction_less_the_perfect_crystal_eV": {"r²SCAN": -0.63, "PBEsol": -0.26, "RPBE": -0.33}, "agreement": "The methods agree on the sign. In r²SCAN, PBEsol and RPBE that flux has a lower activation energy along the boundary. They span 0.37 eV, or 59% of the largest."}, "log10_rates": {"about": "The common logarithm of (kT/h) exp(−E/kT), per second, with that migration barrier as E. The prefactor is assumed, and entropies and correlation are left out, so it may be off by a few powers of ten. It's for a defect that is already there.", "at_100_C": {"easiest direction": {"r²SCAN": -17.1, "PBEsol": -21.5, "RPBE": -16.0, "spread": 5.5}, "perfect crystal": {"r²SCAN": -15.7, "PBEsol": -15.6, "RPBE": -12.1, "spread": 3.6}}, "at_400_C": {"easiest direction": {"r²SCAN": -3.5, "PBEsol": -5.9, "RPBE": -2.9, "spread": 3.0}, "perfect crystal": {"r²SCAN": -2.7, "PBEsol": -2.7, "RPBE": -0.7, "spread": 2.0}}}}, "structures": {"of": "Zn in place of Ni, with one Ni vacancy, at the boundary, relaxed in r²SCAN", "cell_A": [[5.111, 6.4961, 0.0], [-5.111, 6.4961, 0.0], [0.0, 0.0, 28.746]], "boundary_at_z_A": 14.37, "symbols": "Si Si Si Si Si Si Si Si Si Si Si Si Si Si Si Si Ni Ni Ni Ni Ni Ni Ni Ni Si Si Si Si Si Si Si Si Si Si Si Si Si Si Si Si Si Si Si Si Si Si Si Si Si Si Si Si Si Si Si Si Si Si Si Si Si Si Si Si Si Si Si Si Si Si Si Si Si Si Si Si Si Si Si Si Si Si Si Si Si Si Si Si Ni Ni Ni Ni Ni Ni Ni Ni Ni Ni Ni Ni Ni Ni Ni Ni Ni Ni Ni Ni Ni Ni Ni Ni Ni Ni Ni Ni Ni Ni Ni Ni Ni Ni Ni Ni Ni Ni Ni Ni Ni Ni Ni Ni Ni Ni Ni Ni Ni Ni Ni Ni Ni Ni Ni Ni Ni Ni Ni Ni Ni Ni Ni Ni Ni Ni Ni Ni Ni Ni Zn", "lowest_form_A": [[4.71, 0.76, 0.95], [0.4, 4.01, 0.95], [2.26, 5.54, 1.96], [2.85, 2.29, 1.96], [4.82, 2.29, 26.79], [0.29, 5.54, 26.79], [2.96, 0.76, 27.8], [2.15, 4.01, 27.8], [4.71, 7.26, 0.95], [0.4, 10.51, 0.95], [2.26, 12.04, 1.96], [2.85, 8.79, 1.96], [4.82, 8.79, 26.79], [0.29, 12.04, 26.79], [2.96, 7.26, 27.8], [2.15, 10.51, 27.8], [1.28, 5.98, 0.0], [3.83, 2.73, 0.0], [3.83, 5.33, 0.0], [1.28, 2.09, 0.0], [1.28, 12.48, 0.0], [3.83, 9.23, 0.0], [3.83, 11.83, 0.0], [1.28, 8.58, 0.0], [0.34, 5.6, 3.84], [4.76, 2.35, 3.84], [2.92, 4.0, 4.79], [2.18, 0.75, 4.79], [4.73, 4.06, 6.72], [0.35, 0.81, 6.71], [2.92, 5.71, 7.65], [2.21, 2.46, 7.67], [4.74, 5.79, 9.66], [0.38, 2.54, 9.56], [2.22, 4.18, 10.53], [2.89, 0.88, 10.52], [0.29, 4.18, 12.39], [4.8, 0.95, 12.4], [2.19, 5.79, 13.38], [3.04, 2.61, 13.32], [0.4, 5.77, 15.31], [4.7, 2.49, 15.34], [2.95, 0.95, 16.44], [2.25, 4.2, 16.34], [4.79, 0.89, 18.23], [0.37, 4.14, 18.23], [2.19, 2.5, 19.18], [2.92, 5.74, 19.18], [0.36, 2.43, 21.08], [4.76, 5.68, 21.08], [2.19, 0.8, 22.04], [2.93, 4.05, 22.05], [0.37, 0.74, 23.96], [4.74, 3.99, 23.96], [2.9, 2.34, 24.9], [2.21, 5.59, 24.91], [0.34, 12.09, 3.84], [4.76, 8.84, 3.84], [2.92, 10.5, 4.79], [2.19, 7.25, 4.79], [4.74, 10.56, 6.69], [0.36, 7.31, 6.7], [2.91, 12.2, 7.67], [2.19, 8.94, 7.66], [4.74, 12.24, 9.55], [0.38, 9.02, 9.58], [2.19, 10.64, 10.51], [2.86, 7.35, 10.53], [0.08, 10.8, 12.38], [4.66, 7.3, 12.18], [2.19, 12.14, 13.39], [2.98, 9.01, 13.38], [0.36, 12.17, 15.31], [4.65, 9.06, 15.38], [2.87, 7.43, 16.3], [2.28, 10.68, 16.29], [4.77, 7.38, 18.21], [0.38, 10.65, 18.22], [2.18, 8.99, 19.17], [2.92, 12.24, 19.16], [0.37, 8.93, 21.08], [4.75, 12.18, 21.08], [2.2, 7.3, 22.05], [2.92, 10.54, 22.05], [0.37, 7.23, 23.96], [4.74, 10.48, 23.96], [2.9, 8.84, 24.91], [2.21, 12.09, 24.91], [1.22, 0.97, 2.69], [3.89, 4.21, 2.69], [3.79, 0.42, 3.07], [1.32, 3.67, 3.07], [3.86, 5.95, 5.58], [1.24, 2.7, 5.6], [3.79, 2.11, 5.92], [1.31, 5.36, 5.91], [1.24, 4.4, 8.42], [3.88, 1.16, 8.45], [1.3, 0.56, 8.78], [3.8, 3.87, 8.83], [1.2, 6.05, 11.31], [3.87, 2.81, 11.23], [1.3, 2.26, 11.67], [3.8, 0.58, 14.37], [1.29, 3.76, 14.36], [3.8, 4.44, 14.43], [3.9, 5.5, 17.09], [1.23, 2.28, 17.07], [1.33, 6.07, 17.43], [3.81, 2.84, 17.47], [1.25, 0.55, 19.96], [3.88, 3.8, 19.97], [1.32, 4.38, 20.32], [3.8, 1.13, 20.31], [3.88, 2.1, 22.82], [1.24, 5.35, 22.83], [3.8, 5.94, 23.16], [1.32, 2.69, 23.16], [3.87, 0.41, 25.68], [1.24, 3.66, 25.68], [1.34, 0.96, 26.06], [3.78, 4.21, 26.06], [1.22, 7.46, 2.69], [3.89, 10.71, 2.68], [3.79, 6.91, 3.07], [1.31, 10.16, 3.07], [3.86, 12.45, 5.58], [1.23, 9.2, 5.59], [3.79, 8.61, 5.92], [1.31, 11.86, 5.93], [1.23, 10.89, 8.42], [3.86, 7.65, 8.45], [1.31, 7.05, 8.78], [3.78, 10.31, 8.77], [1.24, 12.56, 11.33], [3.86, 9.33, 11.26], [3.77, 12.01, 11.65], [1.31, 8.82, 11.72], [3.86, 7.07, 14.3], [1.25, 10.24, 14.31], [1.28, 7.68, 14.36], [3.86, 10.93, 14.36], [3.91, 11.99, 17.09], [1.24, 8.77, 17.06], [1.32, 12.58, 17.39], [3.79, 9.32, 17.47], [1.25, 7.04, 19.97], [3.87, 10.29, 19.96], [1.32, 10.87, 20.31], [3.8, 7.63, 20.3], [3.88, 8.6, 22.82], [1.24, 11.84, 22.83], [3.8, 12.43, 23.16], [1.32, 9.18, 23.16], [3.87, 6.91, 25.68], [1.24, 10.16, 25.68], [1.34, 7.46, 26.06], [3.78, 10.71, 26.06], [1.27, 1.23, 14.29]], "top_of_the_easiest_route_A": [[4.71, 0.76, 0.95], [0.4, 4.01, 0.95], [2.26, 5.54, 1.96], [2.85, 2.29, 1.96], [4.82, 2.29, 26.79], [0.29, 5.54, 26.79], [2.96, 0.76, 27.8], [2.15, 4.01, 27.8], [4.71, 7.26, 0.95], [0.4, 10.51, 0.95], [2.26, 12.04, 1.96], [2.85, 8.79, 1.96], [4.82, 8.79, 26.79], [0.29, 12.04, 26.79], [2.96, 7.26, 27.8], [2.15, 10.51, 27.8], [1.28, 5.98, 0.0], [3.83, 2.73, 0.0], [3.83, 5.33, 0.0], [1.28, 2.09, 0.0], [1.28, 12.48, 0.0], [3.83, 9.23, 0.0], [3.83, 11.83, 0.0], [1.28, 8.58, 0.0], [0.34, 5.59, 3.81], [4.76, 2.34, 3.82], [2.93, 3.98, 4.77], [2.18, 0.74, 4.77], [4.76, 4.05, 6.66], [0.38, 0.8, 6.68], [2.92, 5.65, 7.61], [2.22, 2.42, 7.62], [4.77, 5.72, 9.51], [0.3, 2.51, 9.38], [2.18, 4.03, 10.45], [2.95, 0.79, 10.52], [0.36, 3.99, 12.4], [4.78, 0.9, 12.36], [2.3, 5.56, 13.39], [2.83, 2.45, 15.24], [0.39, 5.77, 15.34], [5.17, 2.47, 15.41], [2.79, 0.56, 16.44], [2.13, 4.31, 16.52], [4.65, 0.82, 18.26], [0.37, 4.04, 18.29], [2.22, 2.44, 19.2], [2.93, 5.72, 19.24], [0.38, 2.4, 21.13], [4.74, 5.65, 21.13], [2.18, 0.78, 22.1], [2.92, 4.03, 22.09], [0.37, 0.72, 23.98], [4.73, 3.97, 23.98], [2.9, 2.34, 24.94], [2.21, 5.59, 24.93], [0.35, 12.09, 3.82], [4.77, 8.84, 3.82], [2.93, 10.48, 4.76], [2.19, 7.23, 4.76], [4.74, 10.55, 6.64], [0.36, 7.28, 6.66], [2.91, 12.2, 7.63], [2.19, 8.91, 7.61], [4.77, 12.2, 9.55], [0.43, 8.97, 9.49], [2.22, 10.59, 10.5], [2.92, 7.28, 10.48], [0.33, 10.6, 12.32], [4.79, 7.31, 12.39], [2.19, 12.28, 13.44], [3.0, 8.93, 13.36], [0.35, 12.13, 15.26], [4.72, 8.89, 15.35], [2.79, 7.39, 16.35], [2.22, 10.51, 16.34], [4.76, 7.34, 18.26], [0.33, 10.54, 18.29], [2.22, 8.98, 19.31], [2.88, 12.18, 19.24], [0.34, 8.9, 21.13], [4.76, 12.15, 21.13], [2.18, 7.28, 22.07], [2.92, 10.53, 22.1], [0.37, 7.22, 23.98], [4.74, 10.46, 23.98], [2.9, 8.84, 24.93], [2.21, 12.09, 24.93], [1.22, 0.97, 2.67], [3.9, 4.21, 2.67], [3.79, 0.42, 3.06], [1.32, 3.66, 3.06], [3.88, 5.94, 5.55], [1.25, 2.68, 5.55], [3.8, 2.1, 5.89], [1.32, 5.34, 5.88], [1.23, 4.38, 8.35], [3.89, 1.12, 8.42], [1.33, 0.55, 8.78], [3.82, 3.78, 8.72], [1.25, 5.98, 11.31], [3.96, 2.75, 11.08], [3.77, 5.37, 11.55], [1.21, 2.08, 11.3], [3.86, 0.55, 14.39], [1.24, 3.82, 14.48], [3.89, 5.5, 17.14], [1.27, 2.2, 17.09], [1.28, 6.06, 17.55], [3.78, 2.79, 17.38], [1.23, 0.51, 20.01], [3.86, 3.76, 20.01], [1.32, 4.34, 20.36], [3.77, 1.08, 20.38], [3.87, 2.08, 22.87], [1.24, 5.33, 22.86], [3.79, 5.92, 23.19], [1.32, 2.67, 23.2], [3.87, 0.41, 25.69], [1.24, 3.66, 25.69], [1.34, 0.96, 26.08], [3.77, 4.21, 26.08], [1.22, 7.46, 2.67], [3.89, 10.71, 2.67], [3.8, 6.91, 3.06], [1.32, 10.16, 3.06], [3.87, 12.44, 5.55], [1.24, 9.18, 5.54], [3.8, 8.59, 5.88], [1.33, 11.84, 5.89], [1.25, 10.86, 8.39], [3.85, 7.6, 8.36], [1.32, 7.0, 8.73], [3.76, 10.3, 8.71], [1.25, 12.51, 11.31], [3.86, 9.22, 11.24], [3.83, 11.9, 11.64], [1.38, 8.67, 11.59], [3.81, 6.99, 14.41], [1.37, 10.3, 14.27], [1.3, 7.55, 14.1], [3.86, 10.84, 14.37], [3.89, 11.82, 17.2], [1.21, 8.62, 17.35], [1.24, 12.43, 17.46], [3.79, 9.24, 17.49], [1.22, 7.03, 19.99], [3.89, 10.26, 20.03], [1.31, 10.85, 20.38], [3.81, 7.6, 20.37], [3.87, 8.58, 22.86], [1.23, 11.82, 22.87], [3.8, 12.42, 23.2], [1.31, 9.16, 23.2], [3.87, 6.91, 25.69], [1.24, 10.16, 25.68], [1.34, 7.46, 26.08], [3.77, 10.71, 26.08], [2.71, 2.54, 13.0]]}, "notes_on_the_results": {"doubts": ["For Zn in place of Ni, with one Ni vacancy, at the boundary: its route along [100] passes a form with an atom on another element's site, and such routes weren't sought systematically.", "For Zn in place of Ni, with one Ni vacancy, at the boundary: its route along [01-1] passes a form with an atom on another element's site, and such routes weren't sought systematically.", "For Zn in place of Ni, with one Ni vacancy, in the perfect crystal: its route in any direction passes a form with an atom on another element's site, and such routes weren't sought systematically."]}, "run_times": ["search for forms and paths on the learned potential PET-MAD, 3 runs (159 atoms): 50 to 8,544 s each on 16 vCPUs (AMD EPYC, AMD EPYC 9755).", "r²SCAN relaxations of forms, paths and saddles in the DFT code, 27 runs (159 atoms): 12 to 236 s each on one H100.", "force constants on the learned potential PET-MAD, from which DFT's optimiser starts, 19 runs (159 atoms): 53 to 320 s each on 8 vCPUs (AMD EPYC, AMD EPYC 9755, Intel Xeon).", "search for forms and paths on the learned potential PET-MAD, 18 runs (95 to 159 atoms): 3 to 2,251 s each on 8 vCPUs (AMD EPYC, AMD EPYC 9755, Intel Xeon).", "r²SCAN single point, with a search for lower electronic states, in the DFT code, 7 runs (159 atoms): 43 to 72 s each on one H100.", "PBEsol stresses of the perfect crystal, for its lattice, in the DFT code (8 atoms): 54 s on 16 vCPUs (AMD EPYC).", "PBEsol single point, with a search for lower electronic states, in the DFT code, 4 runs (159 atoms): 22 to 25 s each on one H100.", "RPBE stresses of the perfect crystal, for its lattice, in the DFT code (8 atoms): 49 s on 16 vCPUs (AMD EPYC).", "RPBE single point, with a search for lower electronic states, in the DFT code, 5 runs (159 to 160 atoms): 20 to 30 s each on one H100.", "r²SCAN single point, with a search for lower electronic states, in the DFT code (160 atoms): 42 s on one H200.", "PBEsol single point, with a search for lower electronic states, in the DFT code (160 atoms): 29 s on one H200.", "r²SCAN relaxations of forms, paths and saddles in the DFT code, 20 runs (95 atoms): 161 to 1,197 s each on 8 vCPUs (AMD EPYC 9755).", "r²SCAN single point, with a search for lower electronic states, in the DFT code, 10 runs (95 to 96 atoms): 413 to 800 s each on 8 vCPUs (AMD EPYC, AMD EPYC 9755).", "PBEsol single point, with a search for lower electronic states, in the DFT code, 5 runs (95 to 96 atoms): 172 to 312 s each on 8 vCPUs (AMD EPYC, AMD EPYC 9755).", "RPBE single point, with a search for lower electronic states, in the DFT code, 5 runs (95 to 96 atoms): 156 to 289 s each on 8 vCPUs (AMD EPYC, AMD EPYC 9755)."]}